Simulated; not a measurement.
{"formula": "Cd2OS", "space_group": "P3m1", "property": "optical response and colour of a metal", "method": {"name": "r²SCAN", "program": "dft", "known_error": "In our tests on 21 metals, its reflectance near 633 nm missed the measured one by 4 percentage points in the median, but by 19 to 28 in copper, TiN and AuAl₂, and in an earlier test by 38 in VN."}, "notes": ["The spectrum is that of independent particles, without local fields or spin–orbit coupling. The free electrons' damping isn't calculated, but taken as 0.1 eV. The transitions between bands are smeared by 0.1 eV, and their lifetimes, which would smooth peaks and dips, are left out.", "A reflectance is a flat surface's at normal incidence, and the colour is that of its mirror reflection in daylight. They and ε are means over polarisations. The film is free-standing and has that mean ε, and the sunlight is AM1.5G. The sphere is far smaller than the wavelength, and a value for a range is a mean over photon energy."], "caution": "Some of these results are doubtful; see the notes after them.", "values": {"unscreened_plasma_energy_of_free_electrons_eV": null, "polarisation_of_plasmon_and_onset": "none, as they are those of the mean ε", "lowest_plasmon_eV": null, "interband_onset_eV": null, "reflectance_percent": {"450 nm": 17, "550 nm": 17, "633 nm": 17, "650 nm": 17}, "permittivity_at_633_nm": {"ε1": 5.3, "ε2": 1.7}, "interband_ε2": {"0.5 eV": 1.9, "0.75 eV": 1.4, "1 eV": 1.5, "1.25 eV": 1.6, "1.5 eV": 1.5, "2 eV": 1.7, "3 eV": 1.7, "5 eV": 3.3}, "colour_CIELAB": {"L*": 48, "a*": 0, "b*": 0, "C*": 0}, "sunlight_absorbed_by_an_opaque_piece_percent": 83, "daylight_through_a_10_nm_film_percent": 80, "width_of_hyperbolic_range_eV": 0.0, "absorption_of_a_small_sphere_in_water_um2_per_um3": {"400 to 700 nm": 5.5, "700 to 1350 nm": 2.5}, "mean_interband_ε2_from_800_to_2500_nm": 1.5}, "structure": {"cell": {"a": 3.86, "c": 6.351}, "sites": [["Cd", "1a", 0, 0, 0], ["Cd", "1b", "1/3", "2/3", 0.4311], ["O", "1a", 0, 0, 0.3437], ["S", "1b", "1/3", "2/3", 0.8303]], "relaxed_in": "r²SCAN", "starting_structure": "a calculated one from the Open Quantum Materials Database"}, "ground_state": {"method": "r²SCAN", "program": "dft", "energy_above_hull_meV_per_atom": 139, "magnetic_order": "none"}, "notes_on_the_results": {"notes": ["In this method it is a semimetal, whose few free carriers depend on how the Fermi level is smeared. Their plasma energy comes out about 0.2 eV, which is too rough to count as a value, and the plasmon gets none either.", "Up to 8 eV, the mean ε₂ of the transitions between bands has local peaks of 4.6 at 5.6 eV, 5.5 at 6.6 eV and 7.1 at 7.6 eV. It is already over 1 at 0.3 eV, the lowest energy that is looked at, so no onset is given.", "At 633 nm, depending on the polarisation, it reflects 16% across c and 19% along c, a contrast of 3 points.", "The absorption of a small sphere of it in water has no strong, clear peak between 0.5 and 5 eV, but rises to 24 μm² per μm³ by 5 eV. The sphere's plasmon needs ε₁ near −3.5 and a small ε₂.", "From 7.90 eV to 8 eV, the highest that is looked at, ε₁ is negative for one polarisation and positive for another. But to count as hyperbolic it has to be larger in size than ε₂ in both, and no such range is 0.05 eV wide. Within that stretch it comes nearest at 7.96 eV, where ε is −0.21 + 5.3i across c and 0.69 + 5.1i along c.", "The remaining notes are on the crystal's structure and ground state.", "Another structure of this formula, one from Alexandria in space group I-42d, lies 67 meV per atom below the crystal.", "The ground state's bands, in r²SCAN, touch or overlap only slightly, and that functional can close a real gap."]}, "run_times": {"this_property": ["r²SCAN single point with independent-particle optics (4 atoms, 847 k-points, 52 bands, k·p interpolation between the k-points): 40 s on 4 vCPUs (AMD EPYC)."]}}